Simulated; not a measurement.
{"formula": "BaFe(SeO4)2", "space_group": "P-1", "property": "electric field gradients and quadrupole couplings", "method": {"name": "r²SCAN+U (U = 2.5 eV on Fe)", "program": "dft", "known_error": "In our tests on 74 crystals, none a known magnet or with a U, 83 quadrupole couplings lay typically 10% from the measured ones, but small ones can be far off, and in four salts with nearly degenerate d orbitals Fe's Mössbauer splittings were mostly 1.6 to 3 times too large."}, "notes": ["The gradients are for atoms at rest. Vzz is the tensor's principal value of largest size. A coupling is the size of eQVzz/h, for the isotope's tabulated quadrupole moment Q (Stone, IAEA, INDC(NDS)-0833, 2021). A site's number counts its element's sites in the structure's order.", "The gradients are those of the magnetic state, whose order, uneven filling of the orbitals or slight distortion can give a site a gradient or an asymmetry that the structure's symmetry forbids. Where it makes a site's atoms differ, the largest is given. An NQR line leaves out the hyperfine field of that order, which would split it.", "The remaining notes are on the crystal's structure and ground state.", "The crystal's structure is within 0.1 Å of space group R-3.", "In our tests on oxides, the gap in r²SCAN with a U missed measured ones by 0.5 eV on average, and was about as often too wide as too narrow.", "r²SCAN+U can choose the wrong magnetic order, or give one to a crystal that really has none.", "With a U, an order of the d orbitals can distort a crystal far more than it really does."], "caution": "Some of these results are doubtful; see the notes after them.", "structure": {"cell": {"a": 5.038, "b": 5.061, "c": 8.101, "alpha": 108.05, "beta": 90.21, "gamma": 119.64}, "sites": [["Ba", "1a", 0, 0, 0], ["Fe", "1f", 0.5, 0, 0.5], ["Se", "2i", 0.2426, 0.4868, 0.729], ["O", "2i", 0.0949, 0.8609, 0.3303], ["O", "2i", 0.2263, 0.7608, 0.6674], ["O", "2i", 0.3161, 0.6322, 0.9476], ["O", "2i", 0.4676, 0.5615, 0.3317]], "relaxed_in": "r²SCAN+U (U = 2.5 eV on Fe)", "starting_structure": "a calculated one from the Alexandria database"}, "values": {"sites": {"Ba": {"Vzz_1e21_V_per_m2": 5.3, "asymmetry": 0.15, "isotope": "137Ba", "quadrupole_coupling_size_MHz": 30.2, "highest_NQR_line_MHz": 15.2}, "Fe": {"Vzz_1e21_V_per_m2": 20.5, "asymmetry": 0.0}, "Se": {"Vzz_1e21_V_per_m2": -0.77, "asymmetry": 0.98}, "O1": {"Vzz_1e21_V_per_m2": 17.3, "asymmetry": 0.23, "Vzz_axis": "towards a neighbouring Se", "isotope": "17O", "quadrupole_coupling_size_MHz": 10.7, "highest_NQR_line_MHz": 3.18}, "O2": {"Vzz_1e21_V_per_m2": 17.4, "asymmetry": 0.21, "Vzz_axis": "towards a neighbouring Se", "isotope": "17O", "quadrupole_coupling_size_MHz": 10.8, "highest_NQR_line_MHz": 3.21}, "O3": {"Vzz_1e21_V_per_m2": 16.4, "asymmetry": 0.01, "Vzz_axis": "towards a neighbouring Se", "isotope": "17O", "quadrupole_coupling_size_MHz": 10.1, "highest_NQR_line_MHz": 3.04}, "O4": {"Vzz_1e21_V_per_m2": 17.3, "asymmetry": 0.24, "Vzz_axis": "towards a neighbouring Se", "isotope": "17O", "quadrupole_coupling_size_MHz": 10.7, "highest_NQR_line_MHz": 3.18}}}, "ground_state": {"method": "r²SCAN+U", "program": "dft", "energy_above_hull_meV_per_atom": 66, "magnetic_order": "ferromagnetic", "kind_of_order_is_decided_in_this_method": false}, "notes_on_the_results": {"notes": ["By Löwdin's projections, O1's p orbital along the axis of Vzz holds 1.38 electrons, and the two across it 1.81 each on average; O2's p orbital along the axis of Vzz holds 1.37 electrons, and the two across it 1.81 each on average; O4's p orbital along the axis of Vzz holds 1.38 electrons, and the two across it 1.81 each on average. These counts move charge from anions to cations, so they compare only between sites with like neighbours, and to about 0.03 electron. In our tests such counts followed large changes of a gradient, but not always those of about 10%.", "Where the asymmetry is near 1, Vzz's sign and axis say little.", "The remaining notes are on the crystal's structure and ground state.", "The crystal's relaxation began in space group R-3 with 12 atoms in the primitive cell, and didn't keep that symmetry.", "The magnetic order is undecided, since the lowest states are too close to rank with confidence.", "The gap depends on the order: in r²SCAN+U and on the same k-points, another state, with opposed spins and no net moment, has a gap that is 0.07 eV wider.", "The electrons with a U may settle in several states, and this is the lowest that a search found in this cell."]}, "run_times": {"this_property": ["r²SCAN+U single point with electric field gradients (12 atoms, 256 k-points, spin-polarised): 34 s on 16 vCPUs (AMD EPYC).", "r²SCAN+U single point (12 atoms, 256 k-points, spin-polarised): 42 s on 16 vCPUs (AMD EPYC).", "Together these used 20 vCPU-minutes."]}}